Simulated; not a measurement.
{"formula": "LaSc2Cu4Al", "space_group": "R-3m", "property": "optical response and colour of a metal", "method": {"name": "r²SCAN", "program": "dft", "known_error": "In our tests on 21 metals, its reflectance near 633 nm missed the measured one by 4 percentage points in the median, but by 19 to 28 in copper, TiN and AuAl₂, and in an earlier test by 38 in VN."}, "notes": ["The spectrum is that of independent particles, without local fields or spin–orbit coupling. The free electrons' damping isn't calculated, but taken as 0.1 eV. The transitions between bands are smeared by 0.1 eV, and their lifetimes, which would smooth peaks and dips, are left out.", "A reflectance is a flat surface's at normal incidence, and the colour is that of its mirror reflection in daylight. They and ε are means over polarisations. The film is free-standing and has that mean ε, and the sunlight is AM1.5G. The sphere is far smaller than the wavelength, and a value for a range is a mean over photon energy.", "r²SCAN puts the filled d bands of Cu too high, so any transitions from them begin too low, in a true metal by some tenths of an eV. r²SCAN misplaces the f levels of La, so the transitions from or to them are unreliable.", "The lowest plasmon is taken as the first energy at which ε₁ rises through zero with an ε₂ under 2, or under 5 if that zero is sharp. The strongest peak of energy loss can lie far higher. Over 8 eV ε₁ often grazes zero, so the plasmon can be many eV wide, and another zero could have counted. Its energy hasn't been tested against measurement."], "structure": {"cell": {"a": 4.409, "c": 26.452}, "sites": [["La", "3a", 0, 0, 0], ["Sc", "6c", 0, 0, 0.2323], ["Cu", "6c", 0, 0, 0.1266], ["Cu", "6c", 0, 0, 0.4067], ["Al", "3b", 0, 0, 0.5]], "relaxed_in": "r²SCAN", "starting_structure": "a calculated one from the Alexandria database"}, "values": {"unscreened_plasma_energy_of_free_electrons_eV": 2.63, "least_unscreened_plasma_energy_over_polarisations_eV": 2.45, "polarisation_of_plasmon_and_onset": "across c", "lowest_plasmon_eV": 12.78, "interband_onset_eV": null, "reflectance_percent": {"450 nm": 38, "550 nm": 55, "633 nm": 66, "650 nm": 68}, "permittivity_at_633_nm": {"ε1": -9.1, "ε2": 11}, "interband_ε2": {"0.5 eV": 69, "0.75 eV": 49, "1 eV": 52, "1.25 eV": 41, "1.5 eV": 27, "2 eV": 11, "3 eV": 9.7, "5 eV": 7.3}, "plasmonic_quality_−ε1/ε2_at_633_nm": 0.81, "colour_CIELAB": {"L*": 79, "a*": 4, "b*": 17, "C*": 17}, "sunlight_absorbed_by_an_opaque_piece_percent": 39, "daylight_through_a_10_nm_film_percent": 41, "width_of_hyperbolic_range_eV": 0.0, "absorption_of_a_small_sphere_in_water_um2_per_um3": {"400 to 700 nm": 25, "700 to 1350 nm": 4.2}, "mean_interband_ε2_from_800_to_2500_nm": 45}, "ground_state": {"method": "r²SCAN", "program": "dft", "energy_above_hull_meV_per_atom": 87, "magnetic_order": "none"}, "notes_on_the_results": {"notes": ["The free electrons' plasma energy is 2.63 eV (2.7 across c and 2.4 along c). The plasmon is given for light polarised across c, where the crystal conducts best. That polarisation's ε₁ first rises through zero at 0.27 eV, but with an ε₂ of 138 that is too damped to count as a plasmon. The lowest zero that is sharp, or has little loss, is the plasmon at 12.78 eV.", "Up to 8 eV, the mean ε₂ of the transitions between bands has a local peak of 9.7 at 3.1 eV. For light polarised across c, the ε₂ of the transitions between bands is already over 1 at 0.3 eV, the lowest energy that is looked at, so no onset is given. A clear window, in which it stays under 1 just above the plasmon, is looked for only where the plasmon lies under 5 eV.", "At 633 nm, by axis, ε is −7.3 + 13i across c and −13 + 7.8i along c. Depending on the polarisation, it reflects 61% across c and 77% along c, a contrast of 16 points.", "The absorption of a small sphere of it in water has no strong, clear peak between 0.5 and 5 eV, but rises to 57 μm² per μm³ by 5 eV. The sphere's plasmon needs ε₁ near −3.5 and a small ε₂.", "From 3.16 eV to 3.90 eV, ε₁ is negative for one polarisation and positive for another, and that is the widest of several such stretches. But to count as hyperbolic it has to be larger in size than ε₂ in both, and no such range is 0.05 eV wide. Within that stretch it comes nearest at 3.76 eV, where ε is −0.54 + 8.1i across c and 1.1 + 6.4i along c."]}, "run_times": {"this_property": ["r²SCAN single point with independent-particle optics (8 atoms, 400 k-points, 123 bands, k·p interpolation between the k-points): 59 s on 4 vCPUs (AMD EPYC)."]}}